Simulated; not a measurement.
{"formula": "K3AuS2", "space_group": "R-3c", "property": "spin–orbit splittings at the band edges", "method": {"name": "r²SCAN with spin–orbit coupling", "program": "dft", "known_error": "In our tests on 11 semiconductors with no atom heavier than tellurium, r²SCAN's split-off energies were typically 5% under the measured ones (in Carrier and Wei, arXiv:cond-mat/0403409), while its gaps are usually too narrow, and its spin splittings have had only one test against measurement (Sakano et al., arXiv:1205.3005)."}, "notes": ["The bands, and so the gap, were made self-consistent with spin–orbit coupling, with no atom moved.", "The crystal has an inversion, which with time reversal keeps every level twofold, so no band's spins are split.", "Coordinates of k are in the reciprocal axes of the conventional cell.", "The remaining notes are on the crystal's structure and ground state.", "The gap in r²SCAN+rVV10 is typically 20 to 30% too narrow, by our tests."], "values": {"r²SCAN_gap_without_the_coupling_eV": 2.95, "r²SCAN_gap_with_the_coupling_eV": 2.86, "valence_top_at": "near k = (0, 0, 1.12)", "conduction_bottom_at": "Γ", "valence_spin_splitting_meV": 0, "valence_spin_splitting_coefficient_α_eV_Å": 0, "conduction_spin_splitting_meV": 0, "conduction_spin_splitting_coefficient_α_eV_Å": 0}, "structure": {"cell": {"a": 8.539, "c": 17.568}, "sites": [["K", "18e", 0.284, 0, 0.25], ["Au", "6b", 0, 0, 0], ["S", "12c", 0, 0, 0.1317]], "relaxed_in": "r²SCAN+rVV10", "starting_structure": "a calculated one, made by putting other elements into a structure from the Materials Project or the Crystallography Open Database and relaxing it with the learned potential PET-OMat"}, "ground_state": {"method": "r²SCAN+rVV10", "program": "dft", "energy_above_hull_meV_per_atom": 0, "magnetic_order": "none"}, "notes_on_the_results": {"notes": ["Without the coupling, the valence edge at the zone-boundary point k = (0, 0.5, 1) has three levels within 91 meV. With it, the second pair of levels there lies 76 meV lower than the first, and the third 214 meV lower. The closest fit to one threefold level has a split-off energy of 162 meV. That doesn't count as a value, since without the coupling another level lies only 163 meV beyond them, and may be among those pairs.", "Without the coupling, the conduction edge isn't a threefold level that lies clear of the other bands, so it gets no split-off energy."]}, "run_times": {"this_property": ["r²SCAN single point, 2 runs (12 atoms): 5 s (3×3×3 k-mesh) and 33 s (5×5×5 k-mesh) on 4 vCPUs.", "r²SCAN single point with band energies, 2 runs (12 atoms, 3×3×3 k-mesh): 11 s (bands at 19 k-points) and 20 s (bands at 42 k-points) on 4 vCPUs (Intel Xeon).", "r²SCAN+SOC single point with band energies (12 atoms, 3×3×3 k-mesh, with a search for the band edges over many further k-points): 8 s on 16 vCPUs (Intel Xeon).", "Together these used 6.7 vCPU-minutes."]}}